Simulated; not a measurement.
{"formula": "Y2SiO5", "space_group": "C2/c", "property": "relaxed structure and ground state", "method": {"name": "r²SCAN+D4", "program": "dft", "in_general": "The crystal is relaxed with density functional theory in a plane-wave PAW code, using r²SCAN+D4, with spin. That is r²SCAN, a meta-GGA functional, with the D4 correction for dispersion forces. DFT starts from a learned potential's guess (PET-MAD or PET-OMat) where that lies near the starting structure, and from the starting structure too where the guess goes far. A few collinear magnetic orders are tried wherever a moment survives, and the relaxation keeps the starting symmetry unless such an order lowers it. All this is at 0 K, for perfectly ordered crystals, without zero-point energy, spin–orbit coupling or a Hubbard U. D4 adds an attraction between pairs of atoms, whose strength goes by their elements, their numbers of neighbours and their estimated charges, and a term for triples. For many elements the pairs' strength can change abruptly with the number of neighbours, which put steps of up to 40 meV per atom in the energies of their measured crystals as we scaled the cells. Such steps turned up with Be, Na, Mg, K, Ca, Cr, Mn, Fe, Co, Ni, Rb, Sr, Tc, Ru, Pd, In, Sn, Cs, Ba, Eu, Re, Os, Tl and Pb, though seldom with some of them. Smaller ones, of up to about 7 meV per atom, also turned up with some of the other elements, most often Mo and W."}, "structure": {"cell": {"a": 14.404, "b": 6.711, "c": 10.389, "beta": 122.21}, "sites": [["Y", "8f", 0.0365, 0.2447, 0.4644], ["Y", "8f", 0.1411, 0.1257, 0.8343], ["Si", "8f", 0.1813, 0.4093, 0.3084], ["O", "8f", 0.0183, 0.0962, 0.8982], ["O", "8f", 0.0893, 0.501, 0.1432], ["O", "8f", 0.1185, 0.2117, 0.3192], ["O", "8f", 0.2037, 0.1457, 0.6745], ["O", "8f", 0.2, 0.4338, 0.9397]], "relaxed_in": "r²SCAN+D4", "starting_structure": "a measured one from the Crystallography Open Database", "before_relaxation": {"space_group": "C2/c", "cell": {"a": 14.402, "b": 6.721, "c": 10.41, "beta": 122.2}, "sites": [["Y", "8f", 0.037, 0.243, 0.466], ["Y", "8f", 0.141, 0.122, 0.835], ["Si", "8f", 0.181, 0.407, 0.308], ["O", "8f", 0.015, 0.102, 0.897], ["O", "8f", 0.089, 0.498, 0.143], ["O", "8f", 0.118, 0.213, 0.318], ["O", "8f", 0.202, 0.157, 0.67], ["O", "8f", 0.203, 0.429, 0.94]]}}, "values": {"volume_Å3_per_atom": 13.28, "density_g_per_cm3": 4.47, "formation_energy_eV_per_atom": -3.701, "band_gap_eV": 5.51, "least_direct_gap_eV": 5.51, "magnetic_order": "none"}, "measured": ["Measured at an unlisted temperature: a = 14.402 Å, b = 6.721 Å, c = 10.410 Å and β = 122.20° (Kristallografiya 15, 926, 1970; COD 1542007). The relaxed volume is 0.3% smaller. In the measured cell, the relaxed fractional coordinates put every atom within 0.09 Å of its measured place."], "notes_on_the_results": {"notes": ["Relaxed Y₂SiO₅: space group C2/c, 32 atoms in the primitive cell, 13.28 Å³ per atom, 4.47 g/cm³", "Neighbours: Y1 has 7 O at 2.20 to 2.59 Å [1 more O at 3.30 Å]. Y2 has 6 O (1 at 2.20, 4 at 2.28 and 1 at 2.29 Å) [1 more O at 3.03 Å]. Si has 4 O (1 at 1.61, 2 at 1.63 and 1 at 1.64 Å) [SiO₄ tetrahedron, angles 102 to 114°]. O1 has 4 Y (2 at 2.20, 1 at 2.29 and 1 at 2.36 Å). O2, O4 and O5 have 1 Si at 1.61 to 1.63 Å and 2 Y at 2.28 to 2.33 Å. O3 has 1 Si at 1.64 Å and 3 Y (1 at 2.28, 1 at 2.37 and 1 at 2.59 Å). The shortest Y–Si distance is 3.10 Å, Y–Y 3.39 Å and Si–Si 3.99 Å.", "Formation energy: −3.701 eV per atom, from hcp Y (space group P6_3/mmc, ferromagnetic in r²SCAN+D4, unlike the real metal; the moments lower it by about 40 meV per atom), Si (space group Fd-3m) and O₂ molecules.", "Magnetism: no moments survive from a start with parallel spins.", "Band gap (r²SCAN+D4): 5.51 eV, direct, at Γ."]}, "run_times": {"this_calculation": ["The learned potential PET-MAD, first guess at the structure, which DFT may not use (32 atoms): 14 s on 4 vCPUs (Intel Xeon).", "r²SCAN+D4 single point, 2 runs (32 atoms): 19 s (108 k-points) and 29 s (30 k-points, spin-polarised) on 16 vCPUs.", "r²SCAN+D4 relaxation (32 atoms, 30 k-points, 7 steps): 26 s on 16 vCPUs (AMD EPYC).", "r²SCAN+D4 single point with band energies, 2 runs (32 atoms, 30 k-points): 12 s (bands at 65 k-points) and 12 s (bands at 21 k-points) on 16 vCPUs (AMD EPYC).", "Together these used 27 vCPU-minutes."]}}